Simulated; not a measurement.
{"material": "amorphous SiO₂/largely crystalline HfO₂ with an oxide layer of 75% Li and 25% Sc", "family": "dipole layers between amorphous silica and largely crystalline hafnia", "design": {"dopant": "Li", "codopant": "Sc", "share": 25}, "added_cations_1e14_per_cm2": {"Li": 5.44, "Sc": 1.81}, "method": "Learned potentials made this structure. NEP89 quenched the two films, and PET-MAD relaxed them, and then, with every mass set to 25 u, melted the middle of the stack at 5000 K, held it at 3200 K for 4.5 ps, cooled it to 1400 K in 9 ps and then to 100 K, and relaxed it. r²SCAN at 500 eV (PAW, Γ point, dipole correction) then relaxed it for up to 12 steps, towards 0.12 eV/Å. Atoms tagged 0 stayed where the potentials put them, and those tagged 2 moved as one body. The undoped stacks' and crystalline oxides' values were calculated beforehand in the DFT code, with the same PAW files. A threshold shift is the vacuum step of a blank, which is the same stack with a layer of HfO₂, less this stack's.", "check_against_measurements": "This method missed its check: for six elements, differences between mean shifts were 0.32 V off, where 0.25 was allowed and predicting no change gives 0.44. That supports a large change's direction, and not its size. The other quantities are unchecked. No measured shift was compared for Li. Measured with Sc alone, in other stacks: −0.05 V for a whole film of its oxide, with fixed charge taken out (Adachi et al., ECS Transactions 11(4), 157, 2007).", "limits": "There is no silicon channel, gate metal or fixed charge, and the layer was put at the interface by hand. The potentials have no explicit long-range electrostatics. PET-MAD's energies favour large dipoles more than r²SCAN's do, so it probably exaggerates differences between layers. The slab's free faces can set its gap. The melt's height is fixed by an assumed volume for each oxide, which the added thickness mostly repeats.", "note": "This is one small glass. Its step scatters from glass to glass by 0.6 to 1.2 V, depending on the layer, so only the mean of many is a prediction. A state's shares are as the DFT code divides it among the atoms, and another division would give other shares.", "zero_of_the_shifts": "The blank only adds HfO₂ to HfO₂, which should shift nothing, yet its vacuum step lies 0.26 ± 0.05 V from that of the stack with no layer, for an unknown cause. So the zero of these shifts is unsure by about that much, and those from the blank were mostly more negative than the measured ones.", "threshold_shift_of_all_cells_V": {"mean": -0.676, "standard_error": 0.066, "cells": 127, "mean_from_the_stack_with_no_layer": -0.414}, "r2SCAN": {"vacuum_step_hafnia_less_silica_eV": -1.158, "slab_gap_eV": 3.843, "highest_filled_state_shares": {"Si": 0.04, "O": 0.93, "Hf": 0.0, "Sc": 0.0, "Li": 0.03}, "lowest_empty_state_shares": {"Si": 0.0, "O": 0.39, "Hf": 0.61, "Sc": 0.0, "Li": 0.0}, "threshold_shift_V": -0.683, "largest_force_left_eV_per_angstrom": 0.071, "dopants": {"Li": {"effective_coordination_number": 2.43, "oxygen_bond_angstrom": 1.904, "share_of_its_oxygens_on_Si": 0.77, "share_of_its_oxygens_on_Hf": 0.23}, "Sc": {"effective_coordination_number": 4.86, "oxygen_bond_angstrom": 2.045, "share_of_its_oxygens_on_Si": 0.4, "share_of_its_oxygens_on_Hf": 0.6}}, "Si_O_Si_bridges": 41, "oxygens_on_one_Si": 14, "O_O_bonds": 0}, "structure_from_the_learned_potentials": {"cell_angstrom": [10.5, 10.5, 28.0], "elements": "Si O O O O Si Si O O O Si O Si O O Si Si O Si Si O O O O O O O Si O O Si O O O O O O O Si O Si Si O O Si O Si O O O O Si O O O O Si O O O Si O O Si O O Si O O Si Si Si O O O O Hf O O Hf Hf O O O O O Hf O O O O O Hf O O O Hf O O O O O O Hf O O Hf Hf Hf O O O O O Hf O O Hf Hf Hf O O Hf O O Hf O O O O Hf Hf O O Hf O Hf O Hf Hf O Hf Hf O O Sc O O Sc Li Li Li O O O Li Li Li", "tags": "11111010010010001101010101001101001111001001101010010010000111100101101111211121121112111212112221221111212212122111111222222121212211222212222211111111111111", "positions_angstrom": [[7.4, 0.712, 15.935], [0.207, 7.004, 14.322], [9.176, 9.673, 12.401], [8.397, 8.077, 10.336], [9.335, 2.789, 14.12], [1.683, 9.349, 5.942], [9.201, 6.872, 9.647], [3.358, 4.165, 8.538], [4.925, 0.256, 5.7], [6.648, 9.186, 11.988], [9.61, 0.079, 6.126], [5.833, 0.377, 8.166], [5.889, 4.228, 12.346], [0.012, 7.313, 8.818], [5.95, 8.423, 5.37], [5.747, 9.278, 8.436], [7.92, 1.747, 9.981], [5.361, 5.336, 13.397], [7.364, 8.308, 6.214], [4.862, 1.914, 10.918], [2.105, 6.207, 7.785], [0.614, 4.351, 12.434], [8.967, 1.576, 5.948], [10.412, 9.819, 14.759], [4.511, 8.769, 7.491], [5.244, 8.92, 9.902], [7.072, 8.589, 7.798], [4.584, 9.181, 5.897], [8.071, 0.13, 10.204], [0.946, 0.993, 12.925], [1.116, 0.447, 8.247], [4.695, 3.151, 11.951], [8.209, 4.13, 6.638], [3.106, 8.949, 5.219], [8.259, 7.974, 14.196], [2.69, 10.439, 14.807], [6.352, 2.063, 10.288], [4.721, 0.441, 11.638], [8.014, 2.541, 6.87], [8.266, 6.064, 8.539], [8.922, 9.423, 14.016], [0.682, 6.831, 7.414], [0.907, 7.991, 6.335], [1.292, 10.313, 9.682], [5.125, 9.392, 11.482], [1.533, 2.036, 8.232], [8.08, 9.388, 11.23], [8.243, 2.182, 8.442], [1.444, 4.984, 10.016], [2.145, 10.183, 7.254], [6.48, 2.259, 6.463], [1.39, 10.301, 13.923], [10.131, 0.107, 7.684], [10.202, 5.732, 6.758], [5.962, 0.381, 16.615], [7.892, 6.78, 6.045], [8.597, 5.654, 6.989], [3.987, 2.076, 7.272], [8.492, 9.428, 5.807], [9.726, 5.936, 10.889], [0.79, 5.526, 11.39], [3.717, 6.504, 9.74], [8.931, 2.556, 10.949], [5.31, 1.259, 6.904], [0.48, 10.253, 5.248], [3.67, 1.936, 9.838], [3.064, 2.584, 8.47], [1.646, 9.068, 12.846], [4.039, 8.368, 12.082], [2.675, 5.5, 9.105], [2.645, 7.794, 12.736], [7.887, 3.32, 14.458], [10.489, 8.297, 18.86], [7.745, 4.8, 15.168], [1.849, 9.34, 20.967], [6.758, 2.547, 18.489], [9.08, 6.504, 15.296], [6.557, 4.929, 11.083], [8.848, 9.34, 20.966], [1.647, 6.339, 15.467], [1.734, 7.171, 18.748], [3.599, 9.014, 22.78], [5.427, 4.85, 16.851], [9.116, 3.105, 17.797], [10.497, 0.48, 18.957], [1.845, 1.368, 20.766], [7.255, 4.196, 17.437], [0.037, 5.63, 19.183], [3.833, 5.258, 19.095], [5.348, 4.089, 20.966], [0.124, 4.976, 15.698], [8.849, 4.092, 20.969], [5.154, 6.856, 18.489], [7.811, 0.014, 14.541], [3.598, 1.321, 22.72], [0.097, 6.574, 22.731], [3.6, 10.453, 21.249], [9.149, 7.973, 16.722], [7.098, 6.572, 22.725], [1.849, 4.092, 20.964], [4.759, 7.367, 16.507], [7.136, 0.117, 19.176], [3.671, 0.167, 19.176], [5.402, 1.028, 18.52], [0.101, 3.762, 22.779], [6.89, 7.88, 18.587], [5.348, 7.868, 22.356], [0.097, 10.455, 21.25], [0.112, 4.424, 17.595], [7.097, 3.762, 22.781], [7.282, 2.367, 15.69], [0.097, 9.016, 22.779], [8.846, 1.368, 20.769], [3.521, 7.942, 18.827], [4.748, 5.91, 15.167], [6.962, 3.272, 13.149], [8.699, 0.371, 16.926], [8.636, 1.401, 18.73], [8.649, 7.089, 18.68], [8.848, 7.868, 22.357], [8.849, 6.62, 20.772], [3.6, 6.572, 22.728], [5.348, 2.617, 22.355], [5.346, 1.367, 20.769], [0.098, 1.322, 22.722], [2.063, 1.248, 18.565], [7.096, 9.014, 22.78], [3.167, 4.824, 15.494], [5.346, 6.615, 20.772], [1.709, 0.019, 17.127], [8.848, 2.617, 22.355], [1.847, 7.869, 22.36], [7.072, 5.35, 19.083], [3.894, 2.137, 17.581], [0.099, 5.207, 21.257], [5.349, 9.339, 20.964], [3.599, 5.206, 21.254], [7.099, 1.321, 22.727], [10.492, 9.48, 17.166], [7.099, 5.204, 21.254], [1.847, 6.62, 20.775], [1.848, 2.617, 22.352], [7.1, 10.455, 21.253], [3.598, 3.763, 22.78], [1.878, 5.639, 17.452], [10.316, 2.567, 12.479], [1.548, 3.088, 17.979], [1.461, 7.988, 16.694], [3.408, 4.139, 17.504], [3.01, 9.105, 16.311], [5.406, 6.041, 10.209], [8.306, 4.432, 10.882], [1.766, 6.745, 11.864], [3.105, 7.123, 14.16], [8.756, 5.628, 17.272], [0.918, 10.173, 11.372], [3.872, 1.049, 15.691], [3.248, 8.214, 9.086]]}, "structure_after_r2SCAN": {"cell_angstrom": [10.5, 10.5, 28.0], "elements": "Si O O O O Si Si O O O Si O Si O O Si Si O Si Si O O O O O O O Si O O Si O O O O O O O Si O Si Si O O Si O Si O O O O Si O O O O Si O O O Si O O Si O O Si O O Si Si Si O O O O Hf O O Hf Hf O O O O O Hf O O O O O Hf O O O Hf O O O O O O Hf O O Hf Hf Hf O O O O O Hf O O Hf Hf Hf O O Hf O O Hf O O O O Hf Hf O O Hf O Hf O Hf Hf O Hf Hf O O Sc O O Sc Li Li Li O O O Li Li Li", "tags": "11111010010010001101010101001101001111001001101010010010000111100101101111211121121112111212112221221111212212122111111222222121212211222212222211111111111111", "positions_angstrom": [[7.197, 0.769, 16.041], [-0.007, 7.087, 14.423], [8.984, 9.718, 12.482], [8.395, 8.098, 10.341], [9.178, 2.909, 14.177], [1.683, 9.349, 5.942], [9.194, 6.888, 9.643], [3.358, 4.165, 8.538], [4.925, 0.256, 5.7], [6.554, 9.096, 11.964], [9.61, 0.079, 6.126], [5.833, 0.377, 8.166], [5.743, 4.218, 12.41], [0.012, 7.313, 8.818], [5.95, 8.423, 5.37], [5.747, 9.278, 8.436], [7.857, 1.761, 9.976], [5.093, 5.282, 13.434], [7.364, 8.308, 6.214], [4.82, 1.907, 10.907], [2.105, 6.207, 7.785], [0.555, 4.346, 12.429], [8.967, 1.576, 5.948], [10.178, 9.877, 14.803], [4.511, 8.769, 7.491], [5.175, 8.93, 9.888], [7.072, 8.589, 7.798], [4.584, 9.181, 5.897], [7.97, 0.14, 10.224], [0.748, 1.006, 12.924], [1.116, 0.447, 8.247], [4.593, 3.134, 11.93], [8.209, 4.13, 6.638], [3.106, 8.949, 5.219], [8.036, 8.031, 14.288], [2.378, 10.57, 14.902], [6.29, 2.103, 10.25], [4.699, 0.436, 11.632], [8.014, 2.541, 6.87], [8.266, 6.064, 8.539], [8.691, 9.478, 14.081], [0.682, 6.831, 7.414], [0.907, 7.991, 6.335], [1.319, 10.292, 9.67], [5.04, 9.372, 11.478], [1.533, 2.036, 8.232], [7.994, 9.387, 11.242], [8.243, 2.182, 8.442], [1.446, 5.009, 10.036], [2.145, 10.183, 7.254], [6.48, 2.259, 6.463], [1.132, 10.332, 13.967], [10.131, 0.107, 7.684], [10.202, 5.732, 6.758], [5.773, 0.474, 16.754], [7.892, 6.78, 6.045], [8.597, 5.654, 6.989], [3.987, 2.076, 7.272], [8.492, 9.428, 5.807], [9.7, 5.94, 10.879], [0.755, 5.53, 11.399], [3.703, 6.514, 9.749], [8.82, 2.586, 10.98], [5.31, 1.259, 6.904], [0.48, 10.253, 5.248], [3.629, 1.907, 9.831], [3.064, 2.584, 8.47], [1.521, 9.107, 12.917], [3.908, 8.407, 12.105], [2.675, 5.5, 9.105], [2.528, 7.832, 12.813], [7.712, 3.374, 14.552], [10.247, 8.402, 18.994], [7.538, 4.867, 15.225], [1.562, 9.463, 21.102], [6.494, 2.635, 18.63], [8.846, 6.58, 15.404], [6.48, 4.956, 11.207], [8.561, 9.463, 21.1], [1.438, 6.473, 15.572], [1.504, 7.277, 18.862], [3.313, 9.137, 22.915], [5.156, 4.449, 16.721], [8.856, 3.204, 17.949], [10.224, 0.578, 19.123], [1.558, 1.491, 20.9], [6.979, 4.253, 17.543], [-0.246, 5.742, 19.311], [3.603, 5.382, 19.206], [5.062, 4.212, 21.1], [-0.11, 5.113, 15.838], [8.562, 4.215, 21.104], [4.954, 7.029, 18.728], [7.591, 0.062, 14.645], [3.311, 1.444, 22.855], [-0.19, 6.696, 22.865], [3.313, 10.576, 21.384], [8.923, 8.052, 16.843], [6.812, 6.695, 22.86], [1.563, 4.215, 21.099], [4.796, 7.097, 16.708], [6.847, 0.235, 19.316], [3.391, 0.295, 19.314], [5.13, 1.132, 18.611], [-0.186, 3.885, 22.914], [6.694, 8.036, 18.825], [5.061, 7.991, 22.49], [-0.189, 10.578, 21.385], [-0.156, 4.537, 17.718], [6.81, 3.886, 22.916], [7.164, 2.414, 15.796], [-0.189, 9.139, 22.914], [8.559, 1.492, 20.904], [3.276, 8.085, 18.917], [4.567, 5.763, 15.261], [6.76, 3.252, 13.267], [8.476, 0.435, 17.061], [8.36, 1.49, 18.862], [8.418, 7.183, 18.795], [8.561, 7.992, 22.491], [8.563, 6.743, 20.906], [3.313, 6.695, 22.862], [5.061, 2.74, 22.49], [5.059, 1.49, 20.904], [-0.189, 1.445, 22.857], [1.777, 1.369, 18.707], [6.81, 9.136, 22.915], [2.862, 4.886, 15.602], [5.059, 6.738, 20.907], [1.392, 0.193, 17.232], [8.562, 2.74, 22.49], [1.561, 7.992, 22.494], [6.704, 5.46, 19.154], [3.57, 2.202, 17.683], [-0.188, 5.33, 21.391], [5.063, 9.462, 21.098], [3.312, 5.329, 21.389], [6.812, 1.444, 22.861], [10.221, 9.58, 17.313], [6.812, 5.327, 21.389], [1.56, 6.743, 20.91], [1.562, 2.74, 22.486], [6.813, 10.578, 21.387], [3.311, 3.886, 22.914], [1.624, 5.755, 17.574], [10.154, 2.613, 12.54], [1.282, 3.221, 18.151], [1.237, 8.123, 16.818], [3.151, 4.24, 17.616], [2.58, 9.419, 16.398], [5.371, 6.097, 10.308], [8.217, 4.473, 10.929], [1.682, 6.764, 11.931], [2.949, 7.196, 14.265], [8.466, 5.715, 17.383], [1.122, 10.337, 11.385], [3.296, 1.386, 15.797], [3.247, 8.225, 9.073]]}, "run_times": ["melt and quench of 2 cells with the learned potential PET-MAD, 64 runs (158 atoms): 2,094 to 6,253 s each on 4 vCPUs (AMD EPYC, Intel Xeon).", "r²SCAN relaxation, 127 runs (158 atoms): 86 to 1,004 s each on 16 vCPUs (AMD EPYC, Intel Xeon).", "HSE06 single point, 4 runs (158 atoms): 359 to 595 s each on 16 vCPUs (AMD EPYC, Intel Xeon)."]}